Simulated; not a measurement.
{"formula": "K3MgCl5", "space_group": "I4/mcm", "property": "band gap", "method": {"name": "HSE06, without phonons or spin–orbit coupling, but for the values that name the coupling", "program": "dft"}, "notes": ["Coordinates of k are in the reciprocal axes of the conventional cell."], "values": {"band_gap_eV": 5.8, "gap_type": "indirect", "valence_top_at": "zone-boundary point k = (0, 0, 1)", "conduction_bottom_at": "Γ", "least_direct_gap_eV": 5.95, "least_direct_gap_at": "Γ", "band_gap_with_spin_orbit_eV": 5.8}, "structure": {"cell": {"a": 8.287, "c": 14.241}, "sites": [["K", "4a", 0, 0, 0.25], ["K", "8h", 0.1584, 0.6584, 0], ["Mg", "4b", 0, 0.5, 0.25], ["Cl", "4c", 0, 0, 0], ["Cl", "16l", 0.1538, 0.6538, 0.3514]], "relaxed_in": "r²SCAN+rVV10", "starting_structure": "a calculated one from the Alexandria database"}, "ground_state": {"method": "r²SCAN+rVV10", "program": "dft", "energy_above_hull_meV_per_atom": 39, "band_gap_eV": 5.11, "magnetic_order": "none"}, "notes_on_the_results": {"notes": ["Spin–orbit coupling doesn't change the gap in r²SCAN on this structure, and so is taken not to change HSE06's."], "on_the_method": {"known_error": "In our tests on ten ionic halides to which it gave 4 to 6 eV, HSE06 was 1.1 to 2.6 eV narrower than the measured band gap."}}, "run_times": {"this_property": ["HSE06 single point with band energies (18 atoms, 16 k-points, bands at 2 k-points): 25 s on 16 vCPUs (AMD EPYC).", "r²SCAN single point, 2 runs (18 atoms): 7 s (3×3×3 k-mesh) and 22 s (75 k-points) on 4 vCPUs.", "r²SCAN single point with band energies (18 atoms, 3×3×3 k-mesh, bands at 37 k-points): 6 s on 16 vCPUs (Intel Xeon).", "r²SCAN single point with band energies, 2 runs (18 atoms, 3×3×3 k-mesh): 19 s (bands at 6 k-points) and 22 s (bands at 12 k-points) on 4 vCPUs (Intel Xeon).", "r²SCAN+SOC single point with band energies (18 atoms, 3×3×3 k-mesh, with a search for the band edges over many further k-points): 16 s on 16 vCPUs (Intel Xeon).", "Together these used 17 vCPU-minutes.", "Of these, the runs added for a study of the band edges with spin–orbit coupling (methods run: r²SCAN, r²SCAN+SOC) used 11 vCPU-minutes.", "A calculation may also rest on runs that weren't added for it."]}}